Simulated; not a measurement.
{"formula": "Zr2Cr2Si2C", "space_group": "C2/m", "property": "magnetic ordering temperature, exchange couplings and magnons", "method": {"name": "r²SCAN linear response, with a classical Monte Carlo", "program": "The DFT code and UppASD 6.0.2"}, "notes": ["The spins are turned slightly, with all the electrons free to relax, and the energy is mapped on E = −Σ J e·e over pairs of unit vectors, so a positive J favours parallel spins.", "The Curie–Weiss temperature is much rougher than an ordering temperature, and can have the wrong sign where couplings compete.", "A coupling's neighbours are the number of such pairs that an atom of its first site has, on average.", "The remaining notes are on the crystal's structure and ground state.", "r²SCAN puts the magnetic metals Cr, Fe and Co too low in energy beside many of their compounds, so one that has been made can seem unstable, most of all where that element is among its competing phases.", "r²SCAN can give a metal moments that are too large, or that the real one lacks, and can choose the wrong order."], "caution": "Some of these results are doubtful; see the notes after them.", "structure": {"cell": {"a": 10.231, "b": 3.652, "c": 6.574, "beta": 124.7}, "sites": [["Zr", "4i", 0.4308, 0, 0.7061], ["Cr", "4i", 0.2086, 0, 0.0858], ["Si", "4i", 0.1393, 0, 0.6652], ["C", "2a", 0, 0, 0]], "relaxed_in": "r²SCAN", "starting_structure": "a calculated one from the Alexandria database"}, "values": {"neel_temperature_K": 351, "mean_field_temperature_K": 769, "curie_weiss_temperature_K": -470, "model_keeps_the_order": true, "magnon_bandwidth_meV": 372, "fastest_magnon_speed_km_per_s": 86, "mean_spins_with_what_they_induce_μB": {"Cr": 1.37}, "chief_couplings": [{"pair": "Cr–Cr", "distance_Å": 2.53, "neighbours": 2, "spins": "opposed", "J_meV": -68.6}, {"pair": "Cr–Cr", "distance_Å": 3.65, "neighbours": 2, "spins": "parallel", "J_meV": 18.7}, {"pair": "Cr–Cr", "distance_Å": 3.74, "neighbours": 1, "spins": "parallel", "J_meV": 19.1}, {"pair": "Cr–Cr", "distance_Å": 5.43, "neighbours": 4, "spins": "opposed", "J_meV": 2.3}, {"pair": "Cr–Cr", "distance_Å": 5.87, "neighbours": 4, "spins": "parallel", "J_meV": 2.2}, {"pair": "Cr–Cr", "distance_Å": 6.33, "neighbours": 1, "spins": "opposed", "J_meV": -6.2}, {"pair": "Cr–Cr", "distance_Å": 6.45, "neighbours": 2, "spins": "opposed", "J_meV": -6.3}]}, "ground_state": {"method": "r²SCAN", "program": "dft", "energy_above_hull_meV_per_atom": 68, "magnetic_order": "antiferromagnetic"}, "notes_on_the_results": {"notes": ["The state that began with all its spins parallel has moments of quite other sizes, and lies 70 meV per spin above this order in r²SCAN, which is far less than in the model. So its spins don't follow the model, and none of these values can be relied on.", "In this calculation it is a metal.", "All of one atom's couplings add up to: Cr +199 meV. In such a sum each counts as positive where it favours this order. The model fades them out between 12 and 24 Å, and each sum is of the faded ones, though the chief couplings are given whole. In the model, parallel spins lie 160 meV per spin above this order, with the structure held.", "In the model this order is stable against every small turn, so no spiral, canting or other order lies lower.", "The magnons are from linear spin-wave theory without anisotropy. The long waves' speed in the slowest direction couldn't be settled. The higher magnons would be broadened by the electrons' spin flips.", "The response is on a k-mesh of 540 points, with a smearing of 0.1 eV.", "A metal's distant couplings converge slowly. In our test on 142 metals of up to 16 atoms, by the force theorem, a k-mesh 1.5 times as fine, with the couplings faded out by 36 Å, changed the mean-field temperature by a median 1%. It changed those stiffnesses and magnon speeds that we would give as values by a median 3%, and one in ten by over 14%, and it reversed the order's stability against small turns in 9 of the metals."]}, "run_times": {"this_property": ["r²SCAN single point (14 atoms, 80 k-points, spin-polarised, light settings): 16 s on 4 vCPUs (AMD EPYC).", "r²SCAN single point with exchange couplings (14 atoms, 540 k-points, spin-polarised): 6.2 min on 16 vCPUs (Intel Xeon).", "UppASD, classical Heisenberg Monte Carlo temperature scan with the model's ground state and spin waves (4 spins and 2,308 couplings per cell, supercells of some thousands of spins): 4.9 min on 4 vCPUs (AMD EPYC).", "Together these used 2.0 vCPU-hours."]}}